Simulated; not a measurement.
{"formula": "Co5MnSe8", "space_group": "F-43m", "property": "phonon spectrum", "method": {"name": "harmonic phonons by finite displacements in r²SCAN", "program": "The DFT code for the forces and phonopy 4.13 for the interpolation, with our own scripts for the force constants and sums", "known_error": "In our tests of r²SCAN on magnetic insulators, mostly with a U, the highest optical frequency at Γ, without any longitudinal shift, was typically 1% from the measured one and at worst 35% (17 crystals), and the entropy, which lacks the spins' part, up to 22% too low (4)."}, "notes": ["The force constants are from frozen waves at 3 distinct wavevectors, on a superlattice that is at least 14 Å across.", "The LO–TO splitting is from Born charges and ε∞ found by perturbation theory with PBEsol+U, on the crystal as relaxed in PBEsol+U, with a U of 3.32 eV on Co and 3.9 eV on Mn, so the longitudinal modes and the highest frequency are less sure than the rest.", "The optical frequencies at Γ are without the shift of the longitudinal modes.", "The sums over the modes are given whether or not the crystal survives to each temperature, and leave out anharmonicity, thermal expansion and the spins' part.", "The forces are those of its calculated ferrimagnetic order at 0 K.", "An instability between the calculated wavevectors could be missed, as could a weak one to a uniform strain.", "The Debye temperature is that of a Debye spectrum with the same mean frequency, and can lie far from the usual one, which rests on the sound waves.", "The dispersion's lines are in the reciprocal axes of the conventional cell, and run from Γ up to the wave that doubles the primitive cell. A point with * is interpolated, which is least sure for the lowest branches, and can make a real mode imaginary. At ζ = 0 the longitudinal modes have their shift for that direction.", "The remaining notes are on the crystal's structure and ground state.", "r²SCAN's large moments can open a gap in a chalcogenide or pnictide of Fe, Co or Ni that is really a metal, as FeSe is, though a real gap may also be over twice as wide.", "r²SCAN can choose the wrong magnetic order, or give one to a crystal that really has none."], "values": {"has_imaginary_modes": false, "highest_frequency_cm-1": 291, "optical_frequencies_at_gamma_cm-1": [111, 111, 111, 119, 119, 119, 125, 125, 125, 152, 152, 152, 164, 164, 184, 184, 201, 201, 201, 222, 228, 228, 228, 242, 256, 256, 256, 259, 259, 262, 262, 262, 279, 279, 279, 287, 288, 288, 288], "highest_longitudinal_frequency_at_gamma_cm-1": 289, "frequencies_at_zone_boundary_cm-1": {"L": [57, 57, 87, 87, 101, 117, 122, 122, 136, 141, 144, 144, 151, 155, 155, 163, 166, 166, 179, 179, 192, 192, 199, 209, 229, 229, 244, 244, 245, 253, 259, 259, 262, 262, 269, 272, 272, 278, 285, 285, 285, 291], "X": [76, 76, 85, 85, 122, 124, 125, 125, 133, 133, 135, 144, 150, 154, 165, 165, 168, 171, 174, 176, 185, 185, 195, 201, 228, 228, 243, 243, 249, 258, 258, 261, 261, 262, 264, 271, 275, 275, 284, 284, 285, 288]}, "dispersion_cm-1": {"(ζ, 0, 0)": {"ζ = 0": [0, 0, 0, 111, 111, 111, 119, 119, 119, 125, 125, 125, 152, 152, 152, 164, 164, 184, 184, 201, 201, 201, 222, 228, 228, 229, 242, 256, 256, 256, 259, 259, 262, 262, 262, 279, 279, 279, 287, 288, 288, 289], "ζ = 1/2*": [45, 45, 73, 101, 101, 119, 120, 124, 124, 126, 126, 136, 151, 160, 160, 166, 167, 177, 182, 190, 192, 192, 203, 216, 229, 229, 246, 250, 250, 257, 258, 260, 261, 261, 265, 274, 277, 277, 286, 286, 286, 288], "ζ = 1": [76, 76, 85, 85, 122, 124, 125, 125, 133, 133, 135, 144, 150, 154, 165, 165, 168, 171, 174, 176, 185, 185, 195, 201, 228, 228, 243, 243, 249, 258, 258, 261, 261, 262, 264, 271, 275, 275, 284, 284, 285, 288]}, "(ζ, ζ, 0)": {"ζ = 0": [0, 0, 0, 111, 111, 111, 119, 119, 119, 125, 125, 125, 152, 152, 152, 164, 164, 184, 184, 201, 201, 201, 222, 228, 228, 229, 242, 256, 256, 256, 259, 259, 262, 262, 262, 279, 279, 279, 287, 288, 288, 289], "ζ = 1/2*": [55, 65, 89, 92, 108, 113, 114, 126, 128, 131, 133, 149, 158, 159, 163, 164, 169, 175, 176, 178, 180, 192, 201, 210, 229, 229, 244, 244, 249, 254, 256, 260, 262, 262, 269, 272, 274, 278, 284, 285, 287, 288], "ζ = 1": [76, 76, 85, 85, 122, 124, 125, 125, 133, 133, 135, 144, 150, 154, 165, 165, 168, 171, 174, 176, 185, 185, 195, 201, 228, 228, 243, 243, 249, 258, 258, 261, 261, 262, 264, 271, 275, 275, 284, 284, 285, 288]}, "(ζ, ζ, ζ)": {"ζ = 0": [0, 0, 0, 111, 111, 111, 119, 119, 119, 125, 125, 125, 152, 152, 152, 164, 164, 184, 184, 201, 201, 201, 222, 228, 228, 229, 242, 256, 256, 256, 259, 259, 262, 262, 262, 279, 279, 279, 287, 288, 288, 289], "ζ = 1/4*": [34, 34, 69, 102, 102, 106, 123, 123, 126, 130, 130, 133, 155, 155, 158, 166, 166, 181, 181, 185, 197, 197, 208, 220, 228, 228, 244, 250, 250, 258, 259, 259, 262, 262, 264, 276, 276, 279, 286, 286, 286, 290], "ζ = 1/2": [57, 57, 87, 87, 101, 117, 122, 122, 136, 141, 144, 144, 151, 155, 155, 163, 166, 166, 179, 179, 192, 192, 199, 209, 229, 229, 244, 244, 245, 253, 259, 259, 262, 262, 269, 272, 272, 278, 285, 285, 285, 291]}}, "density_of_states": {"bin_width_cm-1": 20, "percent_of_modes": [0, 1, 2, 3, 5, 6, 10, 8, 13, 7, 3, 5, 14, 14, 10]}, "mean_frequency_cm-1": 194, "mean_frequency_by_element_cm-1": {"Co": 226, "Mn": 190, "Se": 175}, "debye_temperature_of_the_mean_frequency_K": 372, "widest_gap_cm-1": 11, "branch_groups": [{"branches": 26, "range_cm-1": [0, 230], "kinetic_energy_percent": {"Se": 73, "Co": 20}}, {"branches": 16, "range_cm-1": [241, 291], "kinetic_energy_percent": {"Co": 61, "Se": 31}}], "zero_point_energy_meV_per_atom": 36.1, "vibrational_free_energy_meV_per_atom": {"50 K": 36, "100 K": 33, "200 K": 18, "298 K": -8, "600 K": -129, "1000 K": -349}, "vibrational_entropy_J_per_K_mol_atoms": {"50 K": 2.1, "100 K": 8.4, "200 K": 20.7, "298 K": 29.5, "600 K": 46.2, "1000 K": 58.8}, "isochoric_heat_capacity_J_per_K_mol_atoms": {"50 K": 4.9, "100 K": 13.7, "200 K": 21.0, "298 K": 23.0, "600 K": 24.4, "1000 K": 24.8}, "isochoric_specific_heat_at_298_K_J_per_g_K": 0.328, "mean_on_site_force_constant_N_per_m": {"Co": 193, "Mn": 132, "Se": 159}, "rms_displacement_along_one_axis_at_298_K_Å": {"Co": 0.073, "Mn": 0.086, "Se": 0.076}, "rms_displacement_along_one_axis_at_0_K_Å": {"Co": 0.039, "Mn": 0.044, "Se": 0.038}}, "structure": {"cell": {"a": 10.084}, "sites": [["Co", "4a", 0, 0, 0], ["Co", "16e", 0.6252, 0.6252, 0.6252], ["Mn", "4c", 0.25, 0.25, 0.25], ["Se", "16e", 0.3896, 0.3896, 0.3896], ["Se", "16e", 0.8626, 0.8626, 0.8626]], "relaxed_in": "r²SCAN", "starting_structure": "a calculated one from the Alexandria database"}, "ground_state": {"method": "r²SCAN", "program": "dft", "energy_above_hull_meV_per_atom": 18, "magnetic_order": "ferrimagnetic"}, "notes_on_the_results": {"notes": ["The zone's boundary is listed only where a wave doubles the cell. The softest mode there has 68% of its kinetic energy on Se and 27% on Co, and moves the atoms mostly across the wavevector. Se moves furthest."]}, "run_times": {"this_property": ["r²SCAN single point (14 atoms, 6×6×6 k-mesh, spin-polarised): 43 s on 4 vCPUs (AMD EPYC).", "r²SCAN single point, 24 runs (spin-polarised): from 56 s (14 atoms, 6×6×6 k-mesh) to 3.8 min (28 atoms, 108 k-points) on 16 vCPUs (AMD EPYC), summing to 53 min.", "PBEsol+U single point, 5 runs (14 atoms, spin-polarised): from 7 s (3×3×3 k-mesh, light settings) to 23 s (6×6×6 k-mesh) on 4 vCPUs (AMD EPYC), summing to 66 s.", "PBEsol+U search for the lowest filling of the orbitals, 2 runs (14 atoms, 2×2×2 k-mesh, spin-polarised, light settings): 7 to 46 s each on 4 vCPUs (AMD EPYC).", "PBEsol+U relaxation (14 atoms, 4×4×4 k-mesh, spin-polarised, 5 steps): 29 s on 4 vCPUs (AMD EPYC).", "PBEsol+U single point with band energies, 2 runs (14 atoms, 6×6×6 k-mesh, spin-polarised): 35 s (bands at 13 k-points) and 47 s (bands at 33 k-points) on 4 vCPUs (AMD EPYC).", "PBEsol+U DFPT permittivity and Born charges with their ground state (14 atoms, 5×5×5 k-mesh, further k-points of its own for the field's response, spin-polarised): 1.7 min on 16 vCPUs (AMD EPYC).", "phonopy, phonon spectrum and thermal properties from given force constants (14 atoms): 2 s on 4 vCPUs (AMD EPYC).", "phonopy, phonon density of states from given force constants (14 atoms): 2 s on 4 vCPUs (AMD EPYC).", "phonopy, phonon dispersion from given force constants (14 atoms): 1 s on 4 vCPUs (AMD EPYC).", "Together these used 15 vCPU-hours."]}}